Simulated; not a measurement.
{"formula": "Rb2CoI4", "space_group": "P2_1/m", "property": "Raman spectrum", "method": {"name": "harmonic modes at Γ, from force constants by displacements in r²SCAN+U+rVV10", "program": "The DFT code, with our own scripts for the modes and their symmetries", "known_error": "In our tests on 11 magnets with a gap, ten of them with a U, half of 62 measured Raman lines were met within 1.2%, and nine in ten within 3.8%."}, "notes": ["Only a few kinds of bond are examined in naming a mode's motion, so it may also stretch others.", "At third order the DFT code takes a magnet only in a GGA without a U, whose gap is usually far too narrow, and the response may then be several times too large.", "The magnetic order has less symmetry than the atoms, and the modes are averaged over its domains, so any splitting that it causes is left out.", "Scattering by magnons is left out.", "Wavevectors q are in the reciprocal axes of the conventional cell.", "The values leave out spin–orbit coupling.", "The remaining notes are on the crystal's structure and ground state.", "In our tests on five chlorides and bromides, the gap in r²SCAN with a U was up to 1.5 eV too narrow.", "With spin–orbit coupling a gap in r²SCAN+U+rVV10 is usually too narrow, so it needn't be nearer the real one than the gap without.", "r²SCAN+U+rVV10 can choose the wrong magnetic order, or give one to a crystal that really has none."], "caution": "Some of these results are doubtful; see the notes after them.", "structure": {"cell": {"a": 7.582, "b": 8.03, "c": 10.288, "beta": 109.76}, "sites": [["Rb", "2e", 0.1972, 0.25, 0.0377], ["Rb", "2e", 0.2972, 0.25, 0.5866], ["Co", "2e", 0.8014, 0.25, 0.2146], ["I", "2e", 0.5804, 0.25, 0.3607], ["I", "2e", 0.631, 0.25, 0.9459], ["I", "4f", 0.0242, 0.5056, 0.2792]], "relaxed_in": "r²SCAN+U+rVV10 (U = 2.3 eV on Co)", "starting_structure": "a measured one from the Crystallography Open Database"}, "values": {"lines_allowed_by_symmetry": 21, "strongest_line_cm-1": null, "strongest_line_percent_of_area": null, "strongest_line_efficiency_1e-9_per_cm_per_sr": null, "total_efficiency_1e-9_per_cm_per_sr": null, "lines": [{"frequency_cm-1": 15, "symmetry": "Bg", "kinetic_energy_and_motion": "I 71%, Rb 29%; turns CoI₄ groups"}, {"frequency_cm-1": 25, "symmetry": "Ag", "kinetic_energy_and_motion": "I 66%, Rb 27%"}, {"frequency_cm-1": 27, "symmetry": "Bg", "kinetic_energy_and_motion": "I 91%; shifts CoI₄ groups"}, {"frequency_cm-1": 33, "symmetry": "Ag", "kinetic_energy_and_motion": "I 75%, Rb 15%; shifts CoI₄ groups"}, {"frequency_cm-1": 37, "symmetry": "Bg", "kinetic_energy_and_motion": "I 63%, Rb 35%"}, {"frequency_cm-1": 41, "symmetry": "Ag", "kinetic_energy_and_motion": "I 77%, Rb 15%"}, {"frequency_cm-1": 43, "symmetry": "Bg", "kinetic_energy_and_motion": "I 77%, Rb 18%; turns CoI₄ groups"}, {"frequency_cm-1": 49, "symmetry": "Ag", "kinetic_energy_and_motion": "I 81%, Rb 17%; bends CoI₄ groups"}, {"frequency_cm-1": 51, "symmetry": "Bg", "kinetic_energy_and_motion": "Rb 79%, I 21%"}, {"frequency_cm-1": 55, "symmetry": "Ag", "kinetic_energy_and_motion": "Rb 65%, I 29%"}, {"frequency_cm-1": 59, "symmetry": "Bg", "kinetic_energy_and_motion": "I 86%; bends CoI₄ groups"}, {"frequency_cm-1": 68, "symmetry": "Bg", "kinetic_energy_and_motion": "I 66%, Rb 34%"}, {"frequency_cm-1": 68, "symmetry": "Ag", "kinetic_energy_and_motion": "Rb 69%, I 29%"}, {"frequency_cm-1": 70, "symmetry": "Ag", "kinetic_energy_and_motion": "Rb 79%, I 20%"}, {"frequency_cm-1": 76, "symmetry": "Ag", "kinetic_energy_and_motion": "I 85%; bends CoI₄ groups"}, {"frequency_cm-1": 82, "symmetry": "Ag", "kinetic_energy_and_motion": "Rb 53%, I 43%"}, {"frequency_cm-1": 93, "symmetry": "Ag", "kinetic_energy_and_motion": "I 49%, Rb 49%"}, {"frequency_cm-1": 129, "symmetry": "Ag", "kinetic_energy_and_motion": "I 99%; stretches Co–I symmetrically"}, {"frequency_cm-1": 200, "symmetry": "Ag", "kinetic_energy_and_motion": "Co 75%, I 25%; stretches Co–I antisymmetrically"}, {"frequency_cm-1": 203, "symmetry": "Bg", "kinetic_energy_and_motion": "Co 75%, I 25%; stretches Co–I antisymmetrically"}, {"frequency_cm-1": 210, "symmetry": "Ag", "kinetic_energy_and_motion": "Co 76%, I 23%; stretches Co–I antisymmetrically"}], "optical_modes_by_where_symmetry_allows_them": {"Raman": "13Ag + 8Bg", "infrared": "7Au + 11Bu"}}, "ground_state": {"method": "r²SCAN+U+rVV10", "program": "dft", "energy_above_hull_meV_per_atom": 0, "magnetic_order": "antiferromagnetic"}, "notes_on_the_results": {"notes": ["The run for the Raman lines' strengths gave no result.", "The lowest frequency is too near zero to tell whether the crystal would distort, since for such a vibration a real one under 20 cm⁻¹ can't be told from an imaginary one.", "Its harmonic spectrum, by frozen waves, leaves it unsettled whether any mode is imaginary. The lowest came out at 4i cm⁻¹ at q = (1/3, 0, −1/6).", "The remaining notes are on the crystal's structure and ground state.", "The ground state's band edges weren't searched for again with spin–orbit coupling, so its gap with that may be too wide."]}, "run_times": {"this_property": ["r²SCAN+U+rVV10 finite-difference Γ-point phonons with their ground state (28 atoms, 12 k-points, spin-polarised): 22 min on 16 vCPUs (AMD EPYC).", "PBEsol single point (28 atoms, 12 k-points, spin-polarised): 21 s on 16 vCPUs (Intel Xeon).", "PBEsol DFPT Raman tensors and χ⁽²⁾ with their ground state, stopped by an error (28 atoms, 12 k-points, spin-polarised): 33 min on 16 vCPUs (Intel Xeon).", "Together these used 15 vCPU-hours."]}}